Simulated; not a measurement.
{"formula": "LuIrSi", "space_group": "Pnma", "property": "orbital make-up of the electronic states", "method": {"name": "r²SCAN, with Löwdin's projections of the states", "program": "our DFT code", "known_error": "In our tests on 61 crystals, our DFT code and VASP agreed within 0.05 eV on a centre and 1 point on a share nine times in ten, but another choice of orbitals often changes a share by 10 to 60% of itself, and typically moves a centre by 0.1 eV, or by 0.3 for an early metal's d and 0.7 for a metal's p."}, "notes": ["Our DFT code projects the states on free atoms' orbitals, made orthogonal by Löwdin's method, and our own script averages over energy, so counts and shares are approximate.", "A shell's centre is the mean energy of the middle 80% of its filled states, over all its element's atoms, and its marks are the means around their 10% and 90% points. Its count includes its share of the bonds, so a formally empty shell has one too.", "Energies are from the Fermi level, and states are counted down to −12 eV, or −17 for Lu 5d and Si 3p. A shell may have gaps between its marks, so its centre is a mean and needn't be a level. Weight in a distant band can pull a mark far out, and the centre too.", "Densities of states are of both spins, and are converged to about 5%, except beside narrow peaks and in dips. Those at the Fermi level are averaged over about 0.1 eV, so beside a steep edge they take in its tail.", "The rest of the states lies in shells that aren't named, such as most elements' outer s, or in no orbital, as between the atoms. Most metals' empty p shells aren't projected on, so their neighbours' counts and shares take in part of that weight.", "The d shell of Lu is wide enough to take in part of the neighbours' states, so its weight in the filled states and at the Fermi level can be too high.", "r²SCAN puts Lu's filled 4f levels too high, so their centre is too shallow.", "These states are calculated without spin–orbit coupling, which would split Ir 5d and Lu 4f."], "values": {"filled_shells": {"Lu 5d": {"electrons_per_atom": 2.3, "centre_eV": -3.19, "lower_mark_eV": -8.1, "upper_mark_eV": -0.6}, "Lu 4f": {"electrons_per_atom": 14.0, "centre_eV": -4.54, "lower_mark_eV": -4.7, "upper_mark_eV": -4.4}, "Ir 5d": {"electrons_per_atom": 8.0, "centre_eV": -3.35, "lower_mark_eV": -5.5, "upper_mark_eV": -1.4}, "Si 3p": {"electrons_per_atom": 2.9, "centre_eV": -3.93, "lower_mark_eV": -6.2, "upper_mark_eV": -0.9}}, "states_at_the_fermi_level_per_eV_per_atom": 0.28, "mean_states_per_eV_per_atom_in_ranges_from_the_fermi_level": {"−1.5 to 0 eV": 0.52, "−0.3 to 0 eV": 0.31, "0 to 0.3 eV": 0.29, "0 to 1.5 eV": 0.41}, "shares_at_the_fermi_level_percent": {"Lu 5d": 39, "Ir 5d": 30, "Si 3p": 20, "the rest": 11}, "states_at_the_fermi_level_per_eV_per_atom_of_its_element": {"Lu 5d": 0.33, "Lu 4f": 0.003, "Ir 5d": 0.25, "Si 3p": 0.17}}, "structure": {"cell": {"a": 6.668, "b": 4.143, "c": 7.385}, "sites": [["Lu", "4c", 0.0063, 0.25, 0.1873], ["Ir", "4c", 0.1584, 0.25, 0.564], ["Si", "4c", 0.2948, 0.25, 0.8858]], "relaxed_in": "r²SCAN", "starting_structure": "a measured one from the Crystallography Open Database"}, "ground_state": {"method": "r²SCAN", "program": "our DFT code", "energy_above_hull_meV_per_atom": 0, "magnetic_order": "none"}, "notes_on_the_results": {"notes": ["Within 1.5 eV of the Fermi level the density of states, per eV and atom and averaged over about 0.1 eV, is highest (0.77) at −0.95 eV. Within 1.5 eV of the Fermi level it is lowest (0.28) at +0.25 eV."]}, "run_times": {"this_property": ["Our DFT code, r²SCAN single point with density of states (12 atoms, 270 k-points, 1,440-point k-mesh for the density of states): 40 s on 16 vCPUs (AMD EPYC)."]}}